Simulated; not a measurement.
{"formula": "Co15O28", "space_group": "P-1", "property": "effective masses", "method": {"name": "r²SCAN+U without spin–orbit coupling or phonons, as the bare bands' conductivity masses, averaged over each edge's carriers at 300 K", "program": "The DFT code and BoltzTraP2 26.3.1"}, "notes": ["A carrier's mass is the harmonic mean over directions.", "The distance to the next band is the least at one k-point, among the states within 0.1 eV of the edge.", "The moments are held in their order, which a real crystal may have lost at 300 K. Another order, even of nearly the same energy, can halve or double a heavy mass.", "Values are capped at 50 mₑ. A heavier mass is only rough, and the interpolation's noise can make it far too light.", "The calculated cell is nearly 28 copies of a smaller one. That folds the bands, so the next band can be the same one, brought from another wavevector.", "These masses can depend strongly on the U, and with the same U two codes differed by a quarter in one of our tests. Real carriers in such a crystal may hop as small polarons, which are left out.", "The remaining notes are on the crystal's structure and ground state.", "In our tests on oxides, the gap in r²SCAN with a U missed measured ones by 0.5 eV on average, and was about as often too wide as too narrow.", "r²SCAN+U can choose the wrong magnetic order, or give one to a crystal that really has none."], "caution": "Some of these results are doubtful; see the notes after them.", "values": {"electron_mass_mₑ": 12, "electron_masses_by_direction_mₑ": {"at 5° from [101]": 4.8, "at 21° from the normal to the ac plane": 36, "at 21° from [11−1]": "over 50"}, "electron_density_of_states_mass_mₑ": 9.2, "effective_density_of_conduction_states_at_300_K_per_cm3": 7e+20, "distance_to_the_next_conduction_band_of_its_spin_eV": 0.0, "hole_mass_mₑ": 45, "hole_masses_by_direction_mₑ": {"at 28° from a": 25, "at 21° from the normal to the ab plane": "over 50", "at 15° from [110]": "over 50"}, "hole_density_of_states_mass_mₑ": 20, "effective_density_of_valence_states_at_300_K_per_cm3": 2.2e+21, "distance_to_the_next_valence_band_of_its_spin_eV": 0.0}, "structure": {"cell": {"a": 7.39, "b": 8.167, "c": 8.44, "alpha": 104.95, "beta": 104.64, "gamma": 104.3}, "sites": [["Co", "1a", 0, 0, 0], ["Co", "1c", 0, 0.5, 0], ["Co", "1f", 0.5, 0, 0.5], ["Co", "2i", 0.0829, 0.7233, 0.7841], ["Co", "2i", 0.1419, 0.4275, 0.5703], ["Co", "2i", 0.2123, 0.1411, 0.3556], ["Co", "2i", 0.2958, 0.8648, 0.1409], ["Co", "2i", 0.3651, 0.5762, 0.9266], ["Co", "2i", 0.4263, 0.2868, 0.7141], ["O", "2i", 0.0271, 0.7704, 0.9944], ["O", "2i", 0.0532, 0.9451, 0.7923], ["O", "2i", 0.091, 0.496, 0.7867], ["O", "2i", 0.1247, 0.6539, 0.5736], ["O", "2i", 0.1629, 0.2032, 0.5662], ["O", "2i", 0.185, 0.3638, 0.3597], ["O", "2i", 0.2383, 0.9176, 0.3489], ["O", "2i", 0.2634, 0.0853, 0.1454], ["O", "2i", 0.2993, 0.6335, 0.1337], ["O", "2i", 0.343, 0.8047, 0.9319], ["O", "2i", 0.3758, 0.3461, 0.919], ["O", "2i", 0.405, 0.5077, 0.7117], ["O", "2i", 0.4465, 0.0597, 0.7091], ["O", "2i", 0.4744, 0.223, 0.5015]], "relaxed_in": "r²SCAN+U (U = 2.3 eV on Co)", "starting_structure": "a calculated one from the Materials Project"}, "ground_state": {"method": "r²SCAN+U", "program": "dft", "energy_above_hull_meV_per_atom": 181, "magnetic_order": "antiferromagnetic"}, "notes_on_the_results": {"notes": ["Electrons: 4.81 mₑ at 5° from [101], 36.4 at 21° from the normal to the ac plane and 98 at 21° from [11−1], with a harmonic mean of 12.2. Their density-of-states mass, with all bands and valleys, is 9.22 mₑ. At the edge's own wavevector, the next band of its spin lies 0.11 eV higher. Among the states within 0.1 eV of the edge, that vertical distance falls to zero.", "Holes: 25.1 mₑ at 28° from a, 58 at 21° from the normal to the ab plane and 110 at 15° from [110], with a harmonic mean of 45.3. Their density-of-states mass, with all bands and valleys, is 19.9 mₑ. At the edge's own wavevector, the next band of its spin lies 0.03 eV lower. Among the states within 0.1 eV of the edge, that vertical distance falls to zero.", "The gap of these bands, 1.15 eV, is well under HSE06's, 2.05, but HSE06 can overstate the gaps of such compounds, so either may be the nearer.", "A check of the slopes at some points suggests that the interpolation makes the holes about 11% too heavy."], "on_the_method": {"known_error": "We have no test on magnets or on bands as narrow as its electrons' and holes', whose masses depend strongly on the functional and the U, and whose real carriers often hop as small polarons."}}, "run_times": {"this_property": ["r²SCAN+U single point with band energies, 11 runs (86 atoms, 48 k-points, spin-polarised): from 97 s (bands at 1 k-point) to 13 min (bands at 119 k-points) on 16 vCPUs, summing to 1.7 h.", "BoltzTraP2, band interpolation and Boltzmann transport (86 atoms, 46 bands, 265 irreducible k-points): 9 s on 4 vCPUs (AMD EPYC).", "Together these used 27 vCPU-hours."]}}